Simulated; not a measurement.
{"formula": "Cs2Pt", "space_group": "P6_3/mmc", "property": "relaxed structure and formation energy", "method": {"name": "r²SCAN", "program": "our DFT code", "known_error": "On alloys and other crystals with few anions or none in our tests, it missed measured formation enthalpies by 0.05 eV per atom and volumes by 1.5% on average. Its competing phases and elements may have used one too. Put on one zero, their energies agreed within 0.13 meV per atom in nine of ten, but about one magnetic run in fifty ended in another state."}, "notes": ["A learned potential took the relaxation's first steps, and DFT finished it. No distortion of lower symmetry was looked for, except any that an order of spins or orbitals brings, so the crystal may be unstable against one.", "The values with spin–orbit coupling rest on a further run, with no atom moved. All the others leave it out. In our tests on six compounds, our DFT code and VASP differed by 0.01 eV per atom on average in the coupling's effect on the formation energy.", "The hull is built from a list of measured and predicted phases of these elements, in the same method. Most of those were relaxed by a learned potential and then loosely by DFT, which in a few left the potential's cell as it was.", "In our tests the cohesive energies of 22 transition metals missed by 0.4 eV per atom on average, and a compound carries its elements' errors in proportion.", "A label such as Cs1 counts that element's sites, in the structure's order.", "The formation energy is relative to bcc Cs and fcc Pt.", "A real form can lie above another if it is made at high pressure or temperature. DFT can also misrank two forms, as r²SCAN puts rutile above anatase, and hcp Co above bcc.", "In an intermetallic compound, boride, carbide or silicide of a transition metal, the gap in r²SCAN can be too wide as well as too narrow.", "With spin–orbit coupling a gap in r²SCAN is usually too narrow, so it needn't be nearer the real one than the gap without."], "values": {"formation_energy_eV_per_atom": -0.082, "energy_above_hull_meV_per_atom": 66, "cohesive_energy_eV_per_atom": 2.43, "band_gap_eV": 2.04, "gap_is_direct": false, "least_direct_gap_eV": 2.08, "density_g_per_cm3": 6.71, "volume_Å3_per_atom": 38.03, "magnetic_order": "none", "formation_energy_with_spin_orbit_eV_per_atom": -0.016, "band_gap_with_spin_orbit_eV": 1.58, "least_direct_gap_with_spin_orbit_eV": 1.58, "dimensions_of_bonding": 3, "is_polar": false, "nearest_neighbours_Å": {"Cs–Pt": 3.33, "Cs–Cs": 3.88}, "neighbours": {"Cs1": "8 Cs (6 at 3.88 and 2 at 3.95 Å) and 6 Pt at 3.88 Å", "Cs2": "5 Pt (3 at 3.33 and 2 at 3.95 Å) and 6 Cs at 3.88 Å", "Pt": "11 Cs (3 at 3.33, 6 at 3.88 and 2 at 3.95 Å)"}, "lowest_mixture_of_other_formulas": [{"formula": "Cs2Pt3", "space_group": "C2/m", "share_of_atoms": 0.556, "formation_energy_eV_per_atom": -0.267, "structure_is_from": "Alexandria"}, {"formula": "Cs", "share_of_atoms": 0.444}], "energy_above_that_mixture_meV_per_atom": 66}, "structure": {"cell": {"a": 5.776, "c": 7.898}, "sites": [["Cs", "2a", 0, 0, 0], ["Cs", "2c", "1/3", "2/3", 0.25], ["Pt", "2d", "1/3", "2/3", 0.75]], "relaxed_in": "r²SCAN", "before_relaxation": {"source": "a calculated one from the Materials Project", "space_group": "P6_3/mmc", "cell": {"a": 5.807, "c": 7.897}, "sites": [["Cs", "2a", 0, 0, 0], ["Cs", "2c", "1/3", "2/3", 0.25], ["Pt", "2d", "1/3", "2/3", 0.75]]}}, "notes_on_the_results": {"notes": ["Another structure of this formula, one from our own calculations in space group Pnma, lies 35 meV per atom below the crystal. That structure has a formation energy of −0.118 eV per atom and 39.7 Å³ per atom, and is listed with 12 atoms in its primitive cell. On its own mesh of k-points, that structure's gap is 2.0 eV in r²SCAN.", "The relaxed crystal is itself among the listed phases, one from the Materials Project, and the Materials Project or the COD lists a sample in its space group.", "No moments survive from a start with parallel spins.", "The band gap is indirect, from Γ to a point near k = (0.28, 0, 0.46). The least direct gap lies at a point near k = (0.26, 0.03, 0.43). Here k is in the reciprocal axes of the conventional cell."]}, "run_times": {"relaxation_and_ground_state": ["Our DFT code, r²SCAN single point, 2 runs (6 atoms, 48 k-points): 7 s and 8 s (spin-polarised) on 4 vCPUs (AMD EPYC).", "Our DFT code, r²SCAN relaxation, 2 runs (6 atoms): 8 s (48 k-points, 5 steps) and 11 s (245 k-points, 4 steps) on 4 vCPUs (AMD EPYC).", "Our DFT code, r²SCAN single point with band energies, 4 runs (6 atoms, 48 k-points): from 6 s (bands at 21 k-points) to 10 s (bands at 51 k-points) on 4 vCPUs (AMD EPYC), summing to 33 s.", "Our DFT code, r²SCAN+SOC single point with band energies (6 atoms, 48 k-points, bands at 10 k-points): 16 s on 4 vCPUs (AMD EPYC).", "Our DFT code, r²SCAN+SOC single point with band energies (6 atoms, 48 k-points, with a search for the band edges over many further k-points): 8 s on 16 vCPUs (AMD EPYC).", "Together these used 7.7 vCPU-minutes."]}}